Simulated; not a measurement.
{"formula": "Ca4PtAu3", "space_group": "Pmm2", "property": "electric field gradients and quadrupole couplings", "method": {"name": "r²SCAN", "program": "dft", "known_error": "These runs use's own PAW data, which differ from the ground state's."}, "notes": ["The gradients are for atoms at rest. Vzz is the tensor's principal value of largest size. A coupling is the size of eQVzz/h, for the isotope's tabulated quadrupole moment Q (Stone, IAEA, INDC(NDS)-0833, 2021). A site's number counts its element's sites in the structure's order.", "Spin–orbit coupling is left out, which can move the gradients at and beside Pt and Au. In our tests it moved some heavy elements' by next to nothing, and Bi's in Bi₂Se₃ by over half.", "We haven't compared a gradient at Pt with measurement, so the known error doesn't cover it."], "caution": "Some of these results are doubtful; see the notes after them.", "values": {"sites": {"Ca1": {"Vzz_1e21_V_per_m2": -0.44, "asymmetry": 0.44, "isotope": "43Ca", "quadrupole_coupling_size_MHz": 0.431, "highest_NQR_line_MHz": 0.09}, "Ca2": {"Vzz_1e21_V_per_m2": -0.4, "asymmetry": 0.46, "isotope": "43Ca", "quadrupole_coupling_size_MHz": 0.397, "highest_NQR_line_MHz": 0.083}, "Ca3": {"Vzz_1e21_V_per_m2": -0.69, "asymmetry": 0.27, "isotope": "43Ca", "quadrupole_coupling_size_MHz": 0.682, "highest_NQR_line_MHz": 0.145}, "Ca4": {"Vzz_1e21_V_per_m2": 1.13, "asymmetry": 0.59, "isotope": "43Ca", "quadrupole_coupling_size_MHz": 1.12, "highest_NQR_line_MHz": 0.231}, "Pt": {"Vzz_1e21_V_per_m2": -11.4, "asymmetry": 0.79}, "Au1": {"Vzz_1e21_V_per_m2": 16.7, "asymmetry": 0.65, "Vzz_axis": "along a", "isotope": "197Au", "quadrupole_coupling_size_MHz": 220, "highest_NQR_line_MHz": 118}, "Au2": {"Vzz_1e21_V_per_m2": 14.8, "asymmetry": 0.47, "Vzz_axis": "along a", "isotope": "197Au", "quadrupole_coupling_size_MHz": 196, "highest_NQR_line_MHz": 102}, "Au3": {"Vzz_1e21_V_per_m2": 13.1, "asymmetry": 1.0, "isotope": "197Au", "quadrupole_coupling_size_MHz": 174, "highest_NQR_line_MHz": 100}}}, "structure": {"cell": {"a": 4, "b": 4.527, "c": 10.865}, "sites": [["Ca", "1a", 0, 0, 0], ["Ca", "1b", 0, 0.5, 0.2936], ["Ca", "1c", 0.5, 0, 0.5197], ["Ca", "1d", 0.5, 0.5, 0.7883], ["Pt", "1a", 0, 0, 0.7292], ["Au", "1b", 0, 0.5, 0.5724], ["Au", "1c", 0.5, 0, 0.2312], ["Au", "1d", 0.5, 0.5, 0.0711]], "relaxed_in": "r²SCAN", "starting_structure": "a calculated one from the Alexandria database"}, "ground_state": {"method": "r²SCAN", "program": "dft", "energy_above_hull_meV_per_atom": 4, "magnetic_order": "none"}, "notes_on_the_results": {"notes": ["By Löwdin's projections in the DFT code, Au1's d orbitals hold 9.69 electrons, and dxy + dx²−y² − (dxz + dyz)/2 − dz² is −0.01, with z along the axis of Vzz; Au2's d orbitals hold 9.72 electrons, and dxy + dx²−y² − (dxz + dyz)/2 − dz² is −0.01, with z along the axis of Vzz; Au3's d orbitals hold 9.72 electrons, and dxy + dx²−y² − (dxz + dyz)/2 − dz² is −0.01, with z along the axis of Vzz. These counts move charge from anions to cations, so they compare only between sites with like neighbours, and to about 0.03 electron. A positive imbalance makes Vzz more positive, but uneven p orbitals, which aren't counted, often outweigh it.", "The gradient at Pt is what is left of large parts that cancel.", "The gradient at Au1, Au2 and Au3 is less sure than the known error says. Those of linear gold(I) were 11 to 38% too small, and those of square-planar gold(III) up to 1.9 mm/s off, most of all where the measured one is near zero.", "At Ca1, Ca2, Ca3, Ca4 and Pt, a coarser mesh of k-points may change the gradient by up to a quarter, or by 0.04 × 10²¹ V/m² where it is small.", "Where the asymmetry is near 1, Vzz's sign and axis say little."]}, "run_times": {"this_property": ["r²SCAN single point with electric field gradients (8 atoms, 1,950 k-points): 2.1 min on 4 vCPUs (Intel Xeon).", "r²SCAN single point with electric field gradients on a coarser k-mesh as a check (8 atoms, 960 k-points): 1.8 min on 4 vCPUs (Intel Xeon).", "r²SCAN single point (8 atoms, 432 k-points): 44 s on 4 vCPUs (AMD EPYC).", "Together these used 19 vCPU-minutes."]}}